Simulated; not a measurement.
{"formula": "BaMnO3", "space_group": "P6_3/mmc", "property": "relaxed structure and ground state", "method": {"name": "r²SCANh", "program": "dft", "in_general": "The crystal is relaxed with density functional theory in a plane-wave PAW code, using r²SCANh, a hybrid of r²SCAN with a tenth of exact exchange, with spin. DFT starts from a learned potential's guess (PET-MAD or PET-OMat) where that lies near the starting structure, and from the starting structure too where the guess goes far. A few collinear magnetic orders are tried wherever a moment survives, and the relaxation keeps the starting symmetry unless such an order lowers it. All this is at 0 K, for perfectly ordered crystals, without zero-point energy, spin–orbit coupling, a Hubbard U or long-range dispersion forces. Here r²SCAN relaxes each crystal first and searches its magnetic orders. r²SCANh then relaxes it again on a coarser k-mesh, and its energy is corrected to the usual mesh by the change that r²SCAN shows between the two. That leaves an error of about 2 meV per atom in an insulator, and up to 20 in a metal. Where both functionals give a crystal no moments and a gap of over 0.15 eV, and r²SCAN shows that the coarser mesh displaces its structure, that is corrected in the same way."}, "structure": {"cell": {"a": 5.705, "c": 4.809}, "sites": [["Ba", "2c", "1/3", "2/3", 0.25], ["Mn", "2a", 0, 0, 0], ["O", "6h", 0.8523, 0.7046, 0.25]], "relaxed_in": "r²SCANh", "starting_structure": "a calculated one from the Materials Project", "before_relaxation": {"space_group": "P6_3mc", "cell": {"a": 5.721, "c": 4.882}, "sites": [["Ba", "2b", "1/3", "2/3", 0], ["Mn", "2a", 0, 0, 0.2344], ["O", "6c", 0.1477, 0.8523, 0.4842]]}}, "values": {"volume_Å3_per_atom": 13.55, "density_g_per_cm3": 5.89, "formation_energy_eV_per_atom": -2.564, "band_gap_eV": 3.68, "least_direct_gap_eV": 3.68, "magnetic_order": "antiferromagnetic", "net_spin_moment_μB_per_formula_unit": 0.0, "largest_atomic_spin_moment_μB": 2.49}, "measured": ["Measured at an unlisted temperature: a = 5.699 Å and c = 4.815 Å (Cussen and Battle, Chemistry of Materials 12, 831, 2000; COD 4002228). The relaxed volume is 0.1% larger. In the measured cell, the relaxed fractional coordinates put every atom within 0.02 Å of its measured place."], "notes_on_the_results": {"notes": ["Relaxed BaMnO₃: space group P6_3/mmc, 10 atoms in the primitive cell, 13.55 Å³ per atom, 5.89 g/cm³", "The crystal began in space group P6_3mc with 10 atoms in the primitive cell, and ended within 0.03 Å of this higher symmetry.", "Neighbours: Ba has 12 O (6 at 2.86 and 6 at 3.02 Å) [BaO₁₂ anticuboctahedron]. Mn has 6 O at 1.89 Å [MnO₆ octahedron, angles 84 to 96°]. O has 2 Mn at 1.89 Å (79° apart) and 4 Ba (2 at 2.86 and 2 at 3.02 Å). The shortest Mn–Mn distance is 2.40 Å and Ba–Mn 3.51 Å.", "DFT ends in this structure both from the starting structure and from a learned potential's guess.", "Formation energy: −2.564 eV per atom, from bcc Ba (space group Im-3m), antiferromagnetic δ-Mn (space group Im-3m, not its usual form) and O₂ molecules.", "Magnetism: antiferromagnetic, with no net moment. Spins are opposed in all of the Mn–Mn pairs at 2.40 Å. The spins form alternating (102) layers, 2.2 Å apart. The moments within atomic spheres, whose radii are about 0.4 of each atom's shortest bond and so grow with it, are Mn ±2.49 μB. r²SCAN searched the magnetic orders from seven collinear starts, and its best with opposed spins was then relaxed in r²SCANh, as were parallel spins. In r²SCANh it lies 128 meV per Mn below them. In r²SCAN itself, the best order with opposed spins lies 160 meV per Mn below parallel spins.", "r²SCAN had relaxed the crystal to 13.58 Å³ per atom.", "The first relaxation, in r²SCAN, removed the written distortion, so r²SCANh was also started from the starting structure. That start ended within 4 meV per atom of the first, which is too near to rank them on these k-meshes. The first one's result is given.", "Band gap (r²SCANh): 3.68 eV, direct. That is in the zone of the magnetic cell, which is twice as large as the crystal's primitive cell and folds its bands. On this structure r²SCAN's gap is 2.72 eV, and its least direct gap is 2.78 eV."]}, "run_times": {"this_calculation": ["The learned potential PET-OMat, first guess at the structure, which DFT may not use (10 atoms): 10 s on 4 vCPUs (Intel Xeon).", "r²SCAN single point, 23 runs: from 5 s (10 atoms, 4×4×4 k-mesh, light settings) to 20 s (10 atoms, 392 k-points, spin-polarised) on 4 vCPUs, summing to 4.4 min.", "r²SCAN single point, 4 runs (20 atoms, 144 k-points, spin-polarised): 9 to 24 s each on 16 vCPUs, summing to 65 s.", "r²SCAN relaxation, 3 runs (10 atoms, spin-polarised): from 9 s (80 k-points, 2 steps) to 15 s (80 k-points, 7 steps) on 4 vCPUs (AMD EPYC), summing to 35 s.", "r²SCAN relaxation, 3 runs (spin-polarised): from 9 s (10 atoms, 392 k-points, 2 steps) to 15 s (20 atoms, 36 k-points, 7 steps) on 16 vCPUs (AMD EPYC), summing to 39 s.", "r²SCANh single point, 6 runs (spin-polarised): from 19 s (10 atoms, 4×4×4 k-mesh) to 52 s (20 atoms, 32 k-points) on 16 vCPUs, summing to 3.4 min.", "PBEsol+U single point, 6 runs (spin-polarised): from 5 s (10 atoms, 3×3×3 k-mesh) to 10 s (20 atoms, 12 k-points) on 4 vCPUs (AMD EPYC), summing to 38 s.", "r²SCANh single point, 6 runs (spin-polarised): from 34 s (10 atoms, 4×4×4 k-mesh) to 3.5 min (20 atoms, 32 k-points) on 16 vCPUs, summing to 8.8 min.", "r²SCANh relaxation, 4 runs (spin-polarised): from 38 s (10 atoms, 4×4×4 k-mesh, 4 steps) to 2.1 min (20 atoms, 32 k-points, 4 steps) on 16 vCPUs, summing to 5.0 min.", "r²SCAN single point with band energies, 2 runs (20 atoms, 144 k-points, spin-polarised): 13 s (bands at 8 k-points) and 18 s (bands at 72 k-points) on 16 vCPUs.", "r²SCANh single point with band energies (20 atoms, 32 k-points, bands at 1 k-point, spin-polarised): 36 s on 16 vCPUs (AMD EPYC).", "Together these used 5.7 vCPU-hours."]}}